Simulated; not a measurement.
{"formula": "Mo3Co3N", "space_group": "Fd-3m", "property": "electric field gradients and quadrupole couplings", "method": {"name": "r²SCAN", "program": "dft", "known_error": "In our tests on 74 crystals, none a known magnet or with a U, 83 quadrupole couplings lay typically 10% from the measured ones, but small ones can be far off, and in four salts with nearly degenerate d orbitals Fe's Mössbauer splittings were mostly 1.6 to 3 times too large."}, "notes": ["The gradients are for atoms at rest. Vzz is the tensor's principal value of largest size. A coupling is the size of eQVzz/h, for the isotope's tabulated quadrupole moment Q (Stone, IAEA, INDC(NDS)-0833, 2021). A site's number counts its element's sites in the structure's order.", "The gradients are those of the magnetic state, whose order, uneven filling of the orbitals or slight distortion can give a site a gradient or an asymmetry that the structure's symmetry forbids. Where it makes a site's atoms differ, the largest is given. An NQR line leaves out the hyperfine field of that order, which would split it.", "The remaining notes are on the crystal's structure and ground state.", "r²SCAN can give a metal moments that are too large, or that the real one lacks, and can choose the wrong order.", "r²SCAN puts the magnetic metals Cr, Fe and Co too low in energy beside many of their compounds, so this crystal's energy above the hull may be too high."], "caution": "Some of these results are doubtful; see the notes after them.", "structure": {"origin_choice": 2, "cell": {"a": 11.014}, "sites": [["Mo", "48f", 0.429, 0.125, 0.125], ["Co", "16c", 0, 0, 0], ["Co", "32e", 0.2051, 0.2051, 0.2051], ["N", "16d", 0.5, 0.5, 0.5]], "relaxed_in": "r²SCAN", "starting_structure": "a calculated one from the Materials Project"}, "values": {"sites": {"Mo": {"Vzz_1e21_V_per_m2": 4.95, "asymmetry": 0.01, "isotope": "95Mo", "quadrupole_coupling_size_MHz": 2.64, "highest_NQR_line_MHz": 0.791}, "Co1": {"Vzz_1e21_V_per_m2": -3.0, "asymmetry": 0.0, "Vzz_axis": "along ⟨111⟩", "isotope": "59Co", "quadrupole_coupling_size_MHz": 30.5, "highest_NQR_line_MHz": 6.54}, "Co2": {"Vzz_1e21_V_per_m2": 0.28, "asymmetry": 0.0, "Vzz_axis": "along ⟨111⟩", "isotope": "59Co", "quadrupole_coupling_size_MHz": 2.82, "highest_NQR_line_MHz": 0.604}, "N": {"Vzz_1e21_V_per_m2": -0.01}}}, "ground_state": {"method": "r²SCAN", "program": "dft", "energy_above_hull_meV_per_atom": 12, "magnetic_order": "ferromagnetic"}, "notes_on_the_results": {"notes": ["At Co2, a coarser mesh of k-points changes the gradient by 8%.", "By Löwdin's projections, Co1's d orbitals hold 7.66 electrons, and dxy + dx²−y² − (dxz + dyz)/2 − dz² is −0.08, with z along the axis of Vzz; Co2's d orbitals hold 7.70 electrons, and dxy + dx²−y² − (dxz + dyz)/2 − dz² is −0.02, with z along the axis of Vzz. These counts move charge from anions to cations, so they compare only between sites with like neighbours, and to about 0.03 electron. A positive imbalance makes Vzz more positive, but uneven p orbitals, which aren't counted, often outweigh it.", "At Mo and N, a coarser mesh of k-points may change the gradient by up to a quarter, or by 0.04 × 10²¹ V/m² where it is small.", "At N the asymmetry comes out as 0.00, and 14N's coupling and highest NQR line as 0.0028 and 0.0021 MHz. Only Vzz is given as a value, and it shows only that the gradient is near zero, since in a metal so small a one may be mostly the k-mesh's noise."]}, "run_times": {"this_property": ["r²SCAN single point with electric field gradients, 2 runs (28 atoms, spin-polarised): 48 s (6×6×6 k-mesh) and 53 s (7×7×7 k-mesh) on 16 vCPUs (AMD EPYC).", "r²SCAN single point (28 atoms, 7×7×7 k-mesh, spin-polarised): 50 s on 16 vCPUs (AMD EPYC).", "Together these used 40 vCPU-minutes."]}}